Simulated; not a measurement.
{"formula": "RbPb2PuBr8", "space_group": "P2/m", "property": "refractive index and optical absorption", "method": {"name": "r²SCAN+rVV10 by independent particles, moved to HSE06's gap, without excitons, local fields, phonons or spin–orbit coupling", "program": "dft", "known_error": "We have no test on magnets, and in our tests on 54 other crystals with direct gaps over 1.2 eV, it missed the refractive index measured below the gap by 3% on average."}, "notes": ["Spin–orbit coupling, which is left out, splits a partly filled f shell, and may change the gap and this spectrum markedly.", "The onsets share the error of HSE06's gap. We have no test on such magnets, and in our tests on four magnetic dioxides of actinides HSE06 missed the measured gap by 0.3 eV on average.", "Coordinates of k are in the reciprocal axes of the conventional cell.", "The remaining notes are on the crystal's structure and ground state.", "A partly filled 5f shell has several states in r²SCAN, and a calculation can end in one that is up to 0.1 eV per atom above the lowest, with another gap and another ranking of the magnetic orders.", "r²SCAN puts the filled 5f levels of plutonium too high and the empty ones too low, so the real gap may be much wider than r²SCAN's, as it was by 1.5 to 2 eV in our tests of three dioxides.", "With spin–orbit coupling a gap in r²SCAN+rVV10 is usually too narrow, so it needn't be nearer the real one than the gap without.", "r²SCAN+rVV10 can choose the wrong magnetic order, or give one to a crystal that really has none."], "caution": "Some of these results are doubtful; see the notes after them.", "structure": {"cell": {"a": 6.926, "b": 9.197, "c": 7.041, "beta": 90.92}, "sites": [["Rb", "1a", 0, 0, 0], ["Pb", "2l", 0.5, 0.2488, 0.5], ["Pu", "1b", 0, 0.5, 0], ["Br", "2m", 0.2573, 0, 0.6106], ["Br", "2n", 0.2341, 0.5, 0.6586], ["Br", "4o", 0.2605, 0.2826, 0.1403]], "relaxed_in": "r²SCAN+rVV10", "starting_structure": "a calculated one from the Alexandria database"}, "values": {"refractive_index_at_long_wavelengths": 1.84, "electronic_permittivity": 3.37, "refractive_index_at_589_nm": 1.87, "refractive_index_at_589_nm_by_polarisation": {"at 25° from c": 1.84, "at 26° from a": 1.89, "along b": 1.89}, "birefringence_at_long_wavelengths": 0.048, "birefringence_at_589_nm": 0.05, "abbe_number": 32, "onset_of_direct_absorption_at_1_per_μm_eV": 3.9, "onset_above_band_gap_eV": 0.61, "onset_of_direct_absorption_at_10_per_μm_eV": 5.39, "direct_absorption_at_589_nm_per_μm": 0, "efficiency_of_an_ideal_solar_cell_0.5_μm_thick_by_direct_absorption_percent": 0.2}, "ground_state": {"method": "r²SCAN+rVV10", "program": "dft", "energy_above_hull_meV_per_atom": 76, "magnetic_order": "ferromagnetic", "kind_of_order_is_decided_in_this_method": false}, "notes_on_the_results": {"notes": ["Every transition is moved up by 2.40 eV, which makes the least direct gap 3.38 eV, as in HSE06. The band gap in HSE06 is 3.29 eV, and without phonons nothing is absorbed between the two.", "The transition across r²SCAN+rVV10's least direct gap, at the zone-boundary point k = (0, 0.5, 0), is forbidden or nearly so: its Kane energy 2|p|²/m is under 0.01 eV. No transition at that point up to 3.0 eV higher has a mean Kane energy of 1 eV.", "Direct absorption that is under 1 per μm, but can still matter in a thick piece, begins at the least direct gap of 3.38 eV.", "Some polarisation reaches 1 per μm at 3.88 eV, but from 4.27 to 4.65 eV none does, and only at 4.84 eV do they all. The first polarisation lies at 44° from c and the last along b, 90° apart. In between, the strongest absorption falls back to 0.00 per μm, at 4.09 eV.", "Up to 10 eV, the mean ε₂, smoothed by 0.1 eV, has a peak of 6.5 at 7.6 eV.", "The shift exceeds the gap that it corrects, so the strength of the absorption near the edge is uncertain. Where that absorption is strong, the index is uncertain too, even at long wavelengths. In a magnet one shift for all transitions is crude, and those within an ion's own shell, which colour many such crystals, are missing. With Pb and Pu, spin–orbit coupling could lower the edge by anything from almost nothing to about 1.2 eV, and no value from this spectrum is corrected for that. If p, d or f levels of Pb and Pu form a band edge, spin–orbit coupling mixes them, which can brighten a weak or forbidden transition, though not one that parity forbids, and can shrink the spread between polarisations. r²SCAN+rVV10 misplaces the f levels of Pu, so the transitions from or to them are unreliable.", "A weaker band lies below the main absorption, and the onset at 1 per μm may be either's.", "The remaining notes are on the crystal's structure and ground state.", "The ground state's moments on plutonium are the spins alone, without the orbital moments that spin–orbit coupling brings. The real moments on plutonium, and their order, may be quite different, or they may vanish.", "The magnetic order is undecided, since the lowest states are too close to rank with confidence."]}, "run_times": {"this_property": ["HSE06 single point with band energies (12 atoms, 3×3×3 k-mesh, bands at 7 k-points, spin-polarised): 6.1 min on 16 vCPUs (Intel Xeon).", "PBEsol+U single point, 2 runs (12 atoms, 8 k-points, spin-polarised): 25 to 28 s each on 4 vCPUs (Intel Xeon).", "PBEsol+U search for the lowest filling of the orbitals (12 atoms, 8 k-points, spin-polarised, light settings): 2.4 min on 4 vCPUs (Intel Xeon).", "HSE06 single point with band energies, with its SCF unconverged, 2 runs (12 atoms, 3×3×3 k-mesh, bands at 7 k-points, spin-polarised): 76 s to 2.1 min each on 32 vCPUs (Intel Xeon).", "r²SCAN+rVV10 single point with independent-particle optics, 2 runs (12 atoms, 96 k-points, spin-polarised): 2.4 min (1 k-point for the optics, 33 empty bands) and 20 min (88 empty bands, k·p interpolation between the k-points) on 16 vCPUs (Intel Xeon).", "Together these used 9.7 vCPU-hours."]}}